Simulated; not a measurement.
{"formula": "Mn3Al5", "space_group": "I4/mmm", "property": "vacancy", "of": {"defect": "Al vacancy", "site": ["Al", "2b", 0, 0, 0.5], "charge": 0}, "method": {"name": "r²SCAN supercell, relaxed in a fixed cell", "program": "dft", "known_error": "In 25 pure metals the vacancy's energy was 0.3 eV from the measured one on average and up to 1.1 eV off; no alloy or metallic compound was checked, and of magnetic compounds only two oxides, whose O vacancies were 0.3 and 0.9 eV too high."}, "notes": ["It is in a ferrimagnetic supercell of 72 atoms that repeats every 11.1 Å.", "In the compound the chemical potential of Al is at most its element's, and wherever it is lower, the vacancy costs less by as much.", "An element's sites are numbered in the order in which the structure lists them.", "The remaining notes are on the crystal's structure and ground state.", "A non-collinear magnetic order, of which none was calculated, may be lower.", "r²SCAN can give a metal moments that are too large, or that the real one lacks, and can choose the wrong order.", "r²SCAN's large moments on Mn made several metals' volumes over 5% too large in our tests."], "caution": "The crystal's structure or ground state is in some doubt; see the notes after the results.", "structure": {"cell": {"a": 3.879, "c": 14.979}, "sites": [["Mn", "2a", 0, 0, 0], ["Mn", "4e", 0, 0, 0.2495], ["Al", "2b", 0, 0, 0.5], ["Al", "8g", 0, 0.5, 0.1312]], "relaxed_in": "r²SCAN", "starting_structure": "a calculated one from the Alexandria database"}, "values": {"formation_energy_with_its_atom_put_in_its_element_eV": 1.11, "the_same_with_no_atom_moved_eV": 1.36, "element_as": "fcc Al (space group Fm-3m)", "change_of_net_moment_muB": 1.2}, "ground_state": {"method": "r²SCAN", "program": "dft", "energy_above_hull_meV_per_atom": 0, "magnetic_order": "ferrimagnetic"}, "notes_on_the_results": {"notes": ["Of the sites that DFT relaxed, the cheapest is Al1. The energy with no atom moved is rough, since it adds the gain by relaxing as found on the relaxation's coarser k-points.", "Relaxing moves the nearest atoms: 4 Mn by 0.10 Å outwards; 8 Al by 0.10 Å inwards.", "The final run's finer k-points lowered the vacancy's energy by 0.08 eV, which is included. A learned potential (PET-OMat) gave DFT its first guess, and found no other low minimum by pushing the atoms around this vacancy. A further site was relaxed only with that potential, which puts Al2 higher, though it can misrank them.", "The remaining notes are on the crystal's structure and ground state.", "Against the structure on which the magnetic orders were first compared, the lowest one's relaxation strains the crystal by up to 2.1% and shifts atoms by up to 0.06 Å."]}, "run_times": {"this_property": ["The learned potential PET-OMat, relaxations of a supercell with a vacancy (71 atoms, 2 defect positions): 29 s on 16 vCPUs (AMD EPYC).", "r²SCAN relaxation in a fixed cell, 2 runs (16 k-points, spin-polarised): 51 s (72 atoms, 5 steps) and 70 s (71 atoms, 4 steps) on 4 vCPUs (Intel Xeon 6975P-C).", "r²SCAN single point, 3 runs (spin-polarised): from 5 s (8 atoms, 144 k-points) to 3.5 min (8 atoms, 1,296 k-points) on 4 vCPUs, summing to 5.5 min.", "r²SCAN single point (71 atoms, 144 k-points, spin-polarised): 6 s on one H100 GPU.", "Together these used 38 vCPU-minutes and 6 s of an H100.", "Its runs, timed or not, include those on the perfect crystal, but not any shared ones behind its element's energy."]}}